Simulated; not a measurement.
{"formula": "BaRhSb", "space_group": "P2_1/c", "property": "electric field gradients and quadrupole couplings", "method": {"name": "r²SCAN+rVV10", "program": "dft", "known_error": "In our tests on 74 crystals, 83 quadrupole couplings of various elements lay typically 10% from the measured ones, and within 25% four times in five, though small ones can be far off."}, "notes": ["The gradients are for atoms at rest. Vzz is the tensor's principal value of largest size. A coupling is the size of eQVzz/h, for the isotope's tabulated quadrupole moment Q (Stone, IAEA, INDC(NDS)-0833, 2021).", "Spin–orbit coupling is left out, which can move the gradients at and beside Sb. In our tests it moved some heavy elements' by next to nothing, and Bi's in Bi₂Se₃ by over half."], "caution": "Some of these results are doubtful; see the notes after them.", "values": {"sites": {"Ba": {"Vzz_1e21_V_per_m2": -4.13, "asymmetry": 0.6, "isotope": "137Ba", "quadrupole_coupling_size_MHz": 23.6, "highest_NQR_line_MHz": 12.5}, "Rh": {"Vzz_1e21_V_per_m2": 7.26, "asymmetry": 0.98}, "Sb": {"Vzz_1e21_V_per_m2": 15.5, "asymmetry": 0.94, "Vzz_axis": "at 74° to its shortest bond (to Rh)", "isotope": "121Sb", "quadrupole_coupling_size_MHz": 203, "highest_NQR_line_MHz": 54.2}}}, "structure": {"cell": {"a": 6.761, "b": 6.975, "c": 8.377, "beta": 121.75}, "sites": [["Ba", "4e", 0.2071, 0.1383, 0.4117], ["Rh", "4e", 0.386, 0.6049, 0.3269], ["Sb", "4e", 0.2778, 0.6355, 0.5785]], "relaxed_in": "r²SCAN+rVV10", "starting_structure": "a guess, made by putting other elements into another crystal's structure, and relaxing or resizing it with learned potentials"}, "ground_state": {"method": "r²SCAN+rVV10", "program": "dft", "energy_above_hull_meV_per_atom": 0, "magnetic_order": "none"}, "notes_on_the_results": {"notes": ["By Löwdin's projections, Sb's p orbital along the axis of Vzz holds 1.10 electrons, and the two across it 1.20 each on average. These counts move charge from anions to cations, so they compare only between sites with like neighbours, and to about 0.03 electron. In our tests an imbalance of under 0.2 electron followed the gradient poorly.", "At Ba and Rh, a coarser mesh of k-points may change the gradient by up to a quarter, or by 0.04 × 10²¹ V/m² where it is small.", "Where the asymmetry is near 1, Vzz's sign and axis say little.", "The remaining notes are on the crystal's structure and ground state.", "Learned potentials relaxed some other structures of this formula and put them higher, and DFT didn't calculate them, so one may still be lower."]}, "run_times": {"this_property": ["r²SCAN+rVV10 single point with electric field gradients, 2 runs (12 atoms): 24 s (280 k-points) and 43 s (560 k-points) on 16 vCPUs (Intel Xeon).", "r²SCAN+rVV10 single point (12 atoms, 280 k-points): 42 s on 16 vCPUs (Intel Xeon).", "Together these used 29 vCPU-minutes."]}}